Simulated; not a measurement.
{"formula": "In3AlSb4", "space_group": "I-42m", "property": "point defect", "of": {"defect": "Sb on Al's site"}, "method": {"name": "HSE06 supercell at one k-point, with the atoms held where r²SCAN+rVV10 left them after a search in PBEsol, and corrected for its size", "program": "VASP 6.6.1, with our DFT code for the band gap and the permittivities, our DFT code for the step to the valence-band top, and pydefect 0.10.1 for the correction", "known_error": "This sort of defect wasn't checked systematically, but donors' levels deeper than 0.1 eV were 0.3 eV from measured ones on average, and anion vacancies' 0.5 eV. Any check of this hybrid's levels against measurement, here or in the notes, used r²SCAN's step from the supercell's highest filled level to the valence-band top. None was repeated with the hybrid's own step, which is used here. That step is calculated in our DFT code, and is taken to be the same in VASP."}, "notes": ["Charges from +2 to −4 were calculated, in a supercell of 48 atoms whose images lie 12.0 Å apart. There, at one mean-value k-point, away from Γ, VASP relaxed 29 defect structures with PBEsol, and then, with r²SCAN+rVV10, the best at each charge that the defect held. A relaxation stops, often at its first step in the second functional, once it is predicted to gain under 4 meV more in the first or 8 meV in the second, and that gain is counted. One that runs out of steps may have up to 50 meV left. The size correction (after Kumagai and Oba) uses a static permittivity of 15.1 to 15.2 by axis.", "Only the nearest neighbours are listed, so longer bonds may be left out.", "The remaining notes are on the crystal's structure and ground state.", "Without spin–orbit coupling, a narrow gap in r²SCAN+rVV10 of a compound of Sb, Te, Hg or Tl can be too wide as well as too narrow.", "With spin–orbit coupling a gap in r²SCAN+rVV10 is usually too narrow, so it needn't be nearer the real one than the gap without."], "structure": {"cell": {"a": 6.425, "c": 12.845}, "sites": [["In", "2a", 0, 0, 0], ["In", "4d", 0, 0.5, 0.25], ["Al", "2b", 0, 0, 0.5], ["Sb", "8i", 0.2395, 0.2395, 0.3792]], "relaxed_in": "r²SCAN+rVV10", "starting_structure": "a guess, made by putting other elements into another crystal's structure, and relaxing or resizing it with learned potentials"}, "values": {"host_band_gap_eV": 0.83, "stable_charges": [2, 1, 0], "transition_levels": [{"charges": "+2/+1", "above_valence_band_eV": 0.44, "below_conduction_band_eV": 0.39}, {"charges": "+1/0", "above_valence_band_eV": 0.83, "below_conduction_band_eV": 0.0}]}, "ground_state": {"method": "r²SCAN+rVV10", "program": "our DFT code", "energy_above_hull_meV_per_atom": 1, "magnetic_order": "none"}, "notes_on_the_results": {"notes": ["VASP then ran HSE06 on four of the defect's structures and on the perfect cell, with the atoms held. Those are the states that were stable in r²SCAN or might become so, and the hybrid hasn't tested any other charge. The valence-band top is the perfect cell's highest level, moved by HSE06's own step from its k-point to the true top, and the gap of 0.8 eV is HSE06's by our DFT code. These values leave out spin–orbit coupling, which narrows the ground state's gap by 0.22 eV. The step from the perfect cell's highest filled level to the valence-band top is 0.19 eV, by two HSE06 runs in our DFT code on r²SCAN+rVV10's structures: the perfect supercell at its one k-point, and the crystal's own cell on a k-mesh. Having only one k-point shifts that level, usually downwards through the exact exchange, and counting the step from it cancels that error.", "As the Fermi level rises through the gap, the defect's charge goes from +2 to +1, then 0. (+2/+1) lies 0.44 eV above the valence-band top and 0.39 eV below the conduction-band bottom. (+1/0) lies 0.83 eV above the valence-band top and 0.00 eV below the conduction-band bottom. No negative state was found to be stable in the gap.", "Counting from the valence-band top, the study from r²SCAN+rVV10's energies, in the same gap, has (+2/+1) at 0.34 eV; (+1/0) at 0.67 eV.", "At a charge of +2, it has 4 Sb at 2.85 Å, where Al had 4 Sb at 2.67 Å. At a charge of +1, with one unpaired electron and 78% of the atoms' spin on five Sb, it has 4 Sb at 2.89 Å, where Al had 4 Sb at 2.67 Å. At a charge of 0, it has 3 Sb at 2.83 Å, where Al had 4 Sb at 2.67 Å (of which 1 Sb is now 3.95 Å away), and lies 1.7 Å off the site."]}, "run_times": {"this_property": ["Our DFT code, r²SCAN single point, 2 runs (8 atoms): 7 s (32 k-points) and 11 s (147 k-points) on 4 vCPUs (AMD EPYC).", "Our DFT code, r²SCAN single point with band energies, 3 runs (8 atoms): from 11 s (5×5×5 k-mesh, bands at 3 k-points) to 20 s (5×5×5 k-mesh, bands at 61 k-points) on 4 vCPUs, summing to 48 s.", "Our DFT code, HSE06 single point with band energies (8 atoms, 75 k-points, bands at 1 k-point): 52 s on 16 vCPUs (AMD EPYC).", "Our DFT code, r²SCAN DFPT Γ-point phonons, permittivity and Born charges with their ground state (8 atoms, 147 k-points, further k-points of its own for the field's response): 71 s on 16 vCPUs (AMD EPYC).", "pydefect, finite-size charge corrections, 40 runs: 2 to 3 s each on 4 vCPUs, summing to 92 s.", "Our DFT code, HSE06 single point of the perfect supercell for the step to the valence-band top (48 atoms, 1 k-point): 73 s on 16 vCPUs (Intel Xeon).", "Our DFT code, HSE06 single point with band edges for the step to the valence-band top (8 atoms, 100 k-points): 1.7 min on 16 vCPUs (Intel Xeon).", "Its runs, timed or not, include those on the perfect crystal, and the semilocal search for the defect's structures."]}}